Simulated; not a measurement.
{"series": "A molecule breaks one of a surface atom's bonds (the etchant: HF; the proton's relay: H₂O; the surface: Si(100)-(2×1), with one H on each dimer atom; the site: 1; the atom's end groups: F; the atom's bonds to the solid: 3; the O atoms in its back bonds: 1; the kind of bond: one to the solid)", "what_changes": "the bond", "about": "These values are gathered from the members' own records, and the series may have further members that aren't given here. A pair of members is compared in the methods that have both. The methods disagree on it if two put it in opposite orders, each by more than any stated margin, and it's otherwise too close to tell if one is within that margin. Signs are counted likewise. A percentage is null where the mean size is within the margin. Agreement between methods doesn't show that they're right.", "quantities": [{"quantity": "the adsorption energy, in eV", "methods_and_checks": ["Plane-wave PAW DFT on slabs in VASP 6.6.1, with no zero-point terms. A learned potential proposed the structures, r²SCAN+rVV10 converged them, and any other method is a single point on those. Where 17 saddles from the same search were set against experiments, mostly for small molecules on silicon and metals, r²SCAN+rVV10's energy from the gas was off by 0.38 eV on average (70% of their mean size), and too low in 16. Against seven measured activation energies of eliminations from silanes, halodisilanes and germanes in the gas, r²SCAN+rVV10 with zero-point terms was off by 0.18 eV on average (8%), and missed our mark on the changes between like reactions (0.28 eV off, or about 100% of their mean size). On those molecules ωB97M-V (7%) and CCSD(T) (5%) met our marks. The highest step of one atom's removal didn't predict the measured activation energies of eight whole etches of Si and SiO₂, and missed our mark. Three of those, all by halogens or their atoms, had a stage for which no path to a stable product was found, and the other five were off by 0.8 eV on average (about 80%). These checks, and any counts of repeated searches, are from calculations in our DFT code, another code. The quickest 26 of 28 steps that were searched afresh in both codes had the same sort of outcome, though in one a search found only a part of the path. Their r²SCAN+rVV10 barriers and other energies differed by a mean 0.018 eV (under 2%), and by at most 0.05 eV but for two reaction energies (0.13 and 0.28 eV), whose searches probably found different products. The other 2 weren't compared. RPBE has no dispersion term, so can put a state that dispersion binds, as it does a large adsorbed molecule, far too high. The methods' agreement is therefore also counted without it. A value “on a cluster” is a hybrid's on the slab, corrected to the named method on a cluster that is cut from it, and so isn't independent of that hybrid's."], "members": [{"member": "to *O (a back bond)", "note": "Its own record lists a doubt. The bond may stay as a dative one, so this is an addition across it.", "r²SCAN+rVV10": -0.97, "CCSD(T) on a cluster": -0.76, "HSE06-D3(BJ)": -0.82, "rev-vdW-DF2": -0.86, "RPBE": -0.28, "ωB97M-V on a cluster": -0.83}, {"member": "to *Si (a back bond)", "note": "Its own record lists a doubt. Its path starts with one bond already parted, for which no saddle was located.", "r²SCAN+rVV10": -0.94, "HSE06-D3(BJ)": -0.83, "rev-vdW-DF2": -0.84, "RPBE": -0.16, "ωB97M-V on a cluster": -0.82}], "agreement": {"margin": 0.03, "all methods but CCSD(T) on a cluster and RPBE and ωB97M-V on a cluster": {"on_each_member's_sign": {"agree": 2, "disagree": 0}, "on_each_pair's_order": {"agree": 0, "disagree": 0, "too_close_to_tell": 1}}, "all methods": {"on_each_member's_sign": {"agree": 2, "disagree": 0}, "on_each_pair's_order": {"agree": 0, "disagree": 0, "too_close_to_tell": 1}}, "HSE06-D3(BJ) against r²SCAN+rVV10": {"on_each_member's_sign": {"agree": 2, "disagree": 0}, "on_each_pair's_order": {"agree": 0, "disagree": 0, "too_close_to_tell": 1}, "mean_difference": 0.13, "mean_absolute_difference_as_percent_of_the_mean_size": 13.6, "mean_absolute_difference_in_changes_between_members_as_percent_of_their_mean_size": 133.3}, "rev-vdW-DF2 against r²SCAN+rVV10": {"on_each_member's_sign": {"agree": 2, "disagree": 0}, "on_each_pair's_order": {"agree": 0, "disagree": 0, "too_close_to_tell": 1}, "mean_difference": 0.105, "mean_absolute_difference_as_percent_of_the_mean_size": 11.0, "mean_absolute_difference_in_changes_between_members_as_percent_of_their_mean_size": 33.3}, "RPBE against r²SCAN+rVV10": {"on_each_member's_sign": {"agree": 2, "disagree": 0}, "on_each_pair's_order": {"agree": 0, "disagree": 0, "too_close_to_tell": 1}, "mean_difference": 0.735, "mean_absolute_difference_as_percent_of_the_mean_size": 77.0, "mean_absolute_difference_in_changes_between_members_as_percent_of_their_mean_size": 300.0}, "ωB97M-V on a cluster against r²SCAN+rVV10": {"on_each_member's_sign": {"agree": 2, "disagree": 0}, "on_each_pair's_order": {"agree": 0, "disagree": 0, "too_close_to_tell": 1}, "mean_difference": 0.13, "mean_absolute_difference_as_percent_of_the_mean_size": 13.6, "mean_absolute_difference_in_changes_between_members_as_percent_of_their_mean_size": 66.7}}}, {"quantity": "the reaction energy, in eV", "methods_and_checks": ["Plane-wave PAW DFT on slabs in VASP 6.6.1, with no zero-point terms. A learned potential proposed the structures, r²SCAN+rVV10 converged them, and any other method is a single point on those. Where 17 saddles from the same search were set against experiments, mostly for small molecules on silicon and metals, r²SCAN+rVV10's energy from the gas was off by 0.38 eV on average (70% of their mean size), and too low in 16. Against seven measured activation energies of eliminations from silanes, halodisilanes and germanes in the gas, r²SCAN+rVV10 with zero-point terms was off by 0.18 eV on average (8%), and missed our mark on the changes between like reactions (0.28 eV off, or about 100% of their mean size). On those molecules ωB97M-V (7%) and CCSD(T) (5%) met our marks. The highest step of one atom's removal didn't predict the measured activation energies of eight whole etches of Si and SiO₂, and missed our mark. Three of those, all by halogens or their atoms, had a stage for which no path to a stable product was found, and the other five were off by 0.8 eV on average (about 80%). These checks, and any counts of repeated searches, are from calculations in our DFT code, another code. The quickest 26 of 28 steps that were searched afresh in both codes had the same sort of outcome, though in one a search found only a part of the path. Their r²SCAN+rVV10 barriers and other energies differed by a mean 0.018 eV (under 2%), and by at most 0.05 eV but for two reaction energies (0.13 and 0.28 eV), whose searches probably found different products. The other 2 weren't compared. RPBE has no dispersion term, so can put a state that dispersion binds, as it does a large adsorbed molecule, far too high. The methods' agreement is therefore also counted without it. A value “on a cluster” is a hybrid's on the slab, corrected to the named method on a cluster that is cut from it, and so isn't independent of that hybrid's."], "members": [{"member": "to *O (a back bond)", "note": "Its own record lists a doubt. The bond may stay as a dative one, so this is an addition across it. It's to the lowest product found. The path's own is +0.35 eV in r²SCAN+rVV10.", "r²SCAN+rVV10": 0.1, "HSE06-D3(BJ)": 0.23, "rev-vdW-DF2": 0.13, "RPBE": 0.55}, {"member": "to *Si (a back bond)", "note": "Its own record lists a doubt.", "r²SCAN+rVV10": -1.54, "HSE06-D3(BJ)": -1.31, "rev-vdW-DF2": -1.35, "RPBE": -1.02, "ωB97M-V on a cluster": -1.53}], "agreement": {"margin": 0.03, "all methods but RPBE and ωB97M-V on a cluster": {"on_each_member's_sign": {"agree": 2, "disagree": 0}, "on_each_pair's_order": {"agree": 1, "disagree": 0}}, "all methods": {"on_each_member's_sign": {"agree": 2, "disagree": 0}, "on_each_pair's_order": {"agree": 1, "disagree": 0}}, "HSE06-D3(BJ) against r²SCAN+rVV10": {"on_each_member's_sign": {"agree": 2, "disagree": 0}, "on_each_pair's_order": {"agree": 1, "disagree": 0}, "mean_difference": 0.18, "mean_absolute_difference_as_percent_of_the_mean_size": 22.0, "mean_absolute_difference_in_changes_between_members_as_percent_of_their_mean_size": 6.1}, "rev-vdW-DF2 against r²SCAN+rVV10": {"on_each_member's_sign": {"agree": 2, "disagree": 0}, "on_each_pair's_order": {"agree": 1, "disagree": 0}, "mean_difference": 0.11, "mean_absolute_difference_as_percent_of_the_mean_size": 13.4, "mean_absolute_difference_in_changes_between_members_as_percent_of_their_mean_size": 9.8}, "RPBE against r²SCAN+rVV10": {"on_each_member's_sign": {"agree": 2, "disagree": 0}, "on_each_pair's_order": {"agree": 1, "disagree": 0}, "mean_difference": 0.485, "mean_absolute_difference_as_percent_of_the_mean_size": 59.1, "mean_absolute_difference_in_changes_between_members_as_percent_of_their_mean_size": 4.3}}}]}